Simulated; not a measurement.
{"formula": "ScGa7N8", "space_group": "Cm", "property": "point defect", "of": {"defect": "interstitial Ga"}, "method": {"name": "r²SCAN supercell at one k-point, searched from several starting structures in PBEsol, corrected for its size, and set against HSE06's band edges, with the energies of the states that are stable or nearly so from a larger supercell of 128 atoms", "program": "VASP 6.6.1, with our DFT code for the band edges and the permittivity, and pydefect 0.10.1 for the correction", "known_error": "This sort of defect wasn't checked systematically, but donors' levels deeper than 0.1 eV were 0.4 eV from measured ones on average, and anion vacancies' 0.6 eV; formation energies were 0.5 eV off for Schottky and Frenkel pairs, nearly all in halides, and a like calculation of neutral oxygen vacancies was 0.8 eV off; those tests had no larger supercell."}, "notes": ["Charges from +3 to +1 were calculated, in a supercell of 64 atoms whose images lie 10.0 Å apart. There, at one mean-value k-point, away from Γ, VASP relaxed 46 defect structures with PBEsol, and then, with r²SCAN, the best at each charge that the defect held. A relaxation stops, often at its first step in the second functional, once it is predicted to gain under 4 meV more in the first or 8 meV in the second, and that gain is counted. One that runs out of steps may have up to 50 meV left. The size correction (after Kumagai and Oba) uses a static permittivity of 10.1 to 11.2 by axis.", "The remaining notes are on the crystal's structure and ground state.", "The gap in r²SCAN is typically 20 to 30% too narrow, by our tests."], "caution": "Some of these results are doubtful; see the notes after them.", "values": {"host_band_gap_eV": 3.38, "stable_charges": [3, 1], "further_charges_may_be_stable": true, "transition_levels": [{"charges": "+3/+1", "above_valence_band_eV": 2.32, "below_conduction_band_eV": 1.07}], "formation_energy_with_fermi_level_at_valence_band_top_eV": {"+3": -0.88, "+2": 1.55, "+1": 3.75}, "formation_energy_with_fermi_level_in_mid_gap_eV": 4.2, "growth_for_these_energies": {"favours_the_defect": "most", "chemical_potentials_from_elements_at_0_K_eV": {"Ga": 0.0}, "in_equilibrium_with": ["the phases into which the crystal would decompose, in its place", "elemental Ga"]}, "opposite_growth": {"chemical_potentials_from_elements_at_0_K_eV": {"Ga": -0.28}, "in_equilibrium_with": ["the phases into which the crystal would decompose, in its place", "N₂ gas at 1000 K and 1 bar", "solid ScN from the Materials Project"], "adds_to_formation_energy_eV": 0.28}, "capture_of_a_carrier": {"charge_before": 1, "captures": "hole", "zero_phonon_line_eV": 2.2, "relaxation_energy_eV": 0.92, "mean_phonon_energy_meV": 49, "huang_rhys_factor": 18.9, "classical_barrier_to_nonradiative_capture_eV": 0.45, "emission_peak_if_radiative_eV": 1.28, "emission_width_at_300_K_eV": 0.58}}, "structure": {"cell": {"a": 10.434, "b": 6.445, "c": 7.64, "beta": 133}, "sites": [["Sc", "2a", 0, 0, 0], ["Ga", "2a", 0.0884, 0, 0.6671], ["Ga", "2a", 0.504, 0, 0.0043], ["Ga", "2a", 0.5812, 0, 0.6645], ["Ga", "4b", 0.2518, 0.2526, 0.5012], ["Ga", "4b", 0.338, 0.248, 0.1709], ["N", "2a", 0.1984, 0, 0.9997], ["N", "2a", 0.2771, 0, 0.6679], ["N", "2a", 0.6937, 0, 0.0023], ["N", "2a", 0.7623, 0, 0.6538], ["N", "4b", 0.027, 0.2599, 0.1763], ["N", "4b", 0.4406, 0.2518, 0.5021]], "relaxed_in": "r²SCAN", "starting_structure": "an ordered model of a disordered alloy, made by putting other elements into a structure from the Materials Project or the Crystallography Open Database and relaxing it with the learned potential PET-OMat"}, "ground_state": {"method": "r²SCAN", "program": "our DFT code", "energy_above_hull_meV_per_atom": 71, "magnetic_order": "none"}, "notes_on_the_results": {"notes": ["Aligned by the mean electrostatic potential, HSE06's valence-band top lies 0.53 eV below r²SCAN's, and its conduction-band bottom 0.28 eV above r²SCAN's, whose gap is 2.56 eV with the supercell's settings. Unless it is said below, a deep level stays put while those edges move, so its depth changes by that edge's shift.", "With r²SCAN, VASP also relaxed the states that are stable or nearly so in a larger supercell, of 128 atoms whose images lie 12.3 Å apart, and corrected them likewise. That changed their energies by −0.05 eV at +3, +0.08 eV at +2 and +0.21 eV at +1. The results include those changes, while the structures, the relaxation that follows a capture and any other state's energy are the first cell's. Counting from the valence-band top, the first cell alone gave (+3/+1) at 2.19 eV; (+1/0) shallow, about 0.026 eV from the conduction-band bottom by a hydrogen-like model. Not all of that is settled. A still larger cell might move (+3/+1) by up to as much again, either way.", "The level (+3/+1) takes more than one electron at once (negative U), and there the charge +2 lies 0.11 eV higher.", "At a charge of +3, it has 4 N at 1.93 to 2.24 Å. At a charge of +1, it has 3 N at 1.91 to 2.05 Å and 1 Ga at 2.26 Å, and one N atom has moved 1.0 Å off its site.", "These energies put the crystal 71 meV per atom above its competing phases of other formulas, so it is taken as level with them, which narrows the chemical potentials' range or fixes them.", "At a charge of +1 the defect can capture a hole from the valence-band top, which frees 2.20 eV. The atoms then move, by 4.7 amu^½ Å in mass-weighted distance, and give 0.92 eV to phonons, so the emission peaks at 1.28 eV. Of that relaxation, 0.21 eV is the correction for the cell's size, mostly for the ions' polarisation beyond it. The motion and its forces are only those within the cell. By the forces that set off that motion, the phonons' mean energy is 49 meV, and so the Huang–Rhys factor is 19. That makes the band 0.50 eV wide at half its height in the cold, and 0.58 eV at 300 K. The two states' parabolas cross 0.45 eV up, which is the classical barrier to capture without light. Any error in HSE06's gap passes into these energies. This capture is at the level (+2/+1), 2.20 eV above the valence-band top and 1.18 eV below the conduction-band bottom. That isn't among the levels above, since the state at a charge of +2 misses being stable by 0.11 eV where it comes nearest. In that state, with one unpaired electron and 61% of the atoms' spin on one Ga and two N, it has 3 N at 1.87 to 2.03 Å, and one Ga atom has moved 0.7 Å away from it. Stiff modes rule the phonons' mean energy, so the Huang–Rhys factor is a lower bound. In our tests in GaN, this method's emission peaks were 0.15 to 0.9 eV too low.", "No run was made at a negative charge, since the search stops where PBEsol shows no level of the defect's own for more electrons, so such a state isn't ruled out. No search was made for a distortion that traps its electron on the host's atoms, and one so light is taken to stay free.", "No charge more negative than +1 was calculated. The defect may rearrange again to take more carriers, so which of those are stable isn't known.", "These numbers aren't settled, and are only for information. With the Fermi level at the valence-band top, the formation energy came out at 7.11 eV at a charge of 0. Counted from the valence-band top, the runs put the level (+1/0) at 3.36 eV.", "N₂ is taken as no richer than at 1000 K and 1 bar, and all else is at 0 K. With the Fermi level less than 0.29 eV above the valence-band top its energy is below zero, so it would form until it had pushed the Fermi level back. No growth is in equilibrium with so unstable a crystal. Its own atoms' chemical potentials are on average 0.07 eV higher than those that are used, and one element's may be several times that, which would shift the formation energies, but not the levels.", "The size correction reaches 2.5 eV in the first supercell, so the energy at a charge of +3 is less sure. Each charge's spin was chosen in PBEsol, at a k-point that splits degenerate levels, so a higher one may be the true one. Only its likeliest places were calculated, so a lower one may have been missed. Only the nearest neighbours are listed, so longer bonds may be left out. HSE06 often makes so wide a gap too narrow, by a few tenths of an eV or, in the widest, by over 2 eV, so levels may lie further from one edge or both than is given, and one just inside the true gap may be missed. The edges' error also passes into the formation energies of charged states, and of those with a shallow or localised carrier."]}, "run_times": {"this_property": ["Our DFT code, r²SCAN single point (16 atoms, 45 k-points): 11 s on 4 vCPUs (Intel Xeon 6975P-C).", "Our DFT code, HSE06 single point with band energies (16 atoms, 45 k-points, bands at 5 k-points): 92 s on 16 vCPUs (AMD EPYC).", "Our DFT code, r²SCAN single point with band energies (16 atoms, 100 k-points, bands at 4 k-points): 21 s on 4 vCPUs (AMD EPYC).", "Our DFT code, r²SCAN DFPT Γ-point phonons, permittivity and Born charges with their ground state (16 atoms, 96 k-points, further k-points of its own for the field's response): 2.6 min on 4 vCPUs (AMD EPYC 9R45).", "pydefect, finite-size charge corrections, 54 runs: 2 to 4 s each on 4 vCPUs, summing to 2.0 min.", "Its runs, timed or not, include those on the perfect crystal, and any on an element, but not those behind its hull of competing phases."]}}